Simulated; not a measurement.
{"formula": "LuCu2", "space_group": "Imma", "property": "surface energy and work function", "of": {"face": "(0 0 1)", "termination": "2 Cu, with Lu at 0.84 Å beneath it as cut"}, "method": {"name": "r²SCAN on a slab", "program": "dft", "known_error": "In our r²SCAN tests, work functions were 0.2 eV too low on average and up to 0.7 (37 faces of 16 crystals), and five elements' mean surface energies within 21% of measurement; compounds' are untested."}, "notes": ["The surface stress is rough: in our test on one face of a metal, it went from 0.8 to 1.9 N/m with the mesh and the thickness.", "The cut breaks 28.7 Lu–Cu (2.87 to 3.02 Å), 14.3 Cu–Cu (2.44 Å) and 7.2 Lu–Lu (3.58 Å) bonds per nm², for the two new faces together.", "The slab is bare and stoichiometric. A learned potential (PET-OMat) chose its cut and starting positions, from which r²SCAN relaxed it. A reconstruction may have been missed, and no other thickness was tried."], "caution": "The crystal's structure or ground state is in some doubt; see the notes after the results.", "values": {"surface_energy_J_per_m2": 1.59, "work_function_eV": 4.08, "tensile_surface_stress_averaged_over_directions_N_per_m": 0.9, "outer_atoms_move_out_from_slab_middle_A": {"Cu": -0.07}}, "structure": {"cell": {"a": 4.231, "b": 6.594, "c": 7.133}, "sites": [["Lu", "4e", 0, 0.25, 0.0474], ["Cu", "8h", 0, 0.0533, 0.6648]], "relaxed_in": "r²SCAN", "starting_structure": "a calculated one from the Materials Project", "slab": {"atoms": 24, "thickness_A": 14.3, "surface_cell": {"a": 4.23, "b": 6.59, "gamma": 90.0}}}, "ground_state": {"method": "r²SCAN", "program": "dft", "energy_above_hull_meV_per_atom": 0, "magnetic_order": "none"}, "notes_on_the_results": {"notes": ["Another cut of this face gives 1.67 J/m².", "The remaining notes are on the crystal's structure and ground state.", "Learned potentials relaxed some other structures of this formula and put them higher, and DFT didn't calculate them, so one may still be lower."]}, "run_times": {"this_property": ["The learned potential PET-OMat, first guess at the structure, which DFT may not use (6 atoms): 7 s on 4 vCPUs (AMD EPYC).", "The learned potential PET-OMat, screening and relaxations of candidate slabs, 3 runs (at most 112 atoms): from 28 s (1 face) to 1.7 min (12 faces) on 16 vCPUs (AMD EPYC), summing to 2.8 min.", "r²SCAN relaxation in a fixed cell, 5 runs (cell with vacuum, 4 steps): from 38 s to 60 s (both of those: 24 atoms, 54 k-points) on 16 vCPUs, summing to 3.9 min.", "r²SCAN single point, 8 runs: from 26 s (6 atoms, 2,178 k-points) to 94 s (24 atoms, 121 k-points, cell with vacuum) on 16 vCPUs (Intel Xeon), summing to 7.8 min.", "Together these used 3.9 vCPU-hours.", "These runs were for 5 cuts of its faces together."]}}